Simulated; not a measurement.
{"formula": "KLuP2S6", "space_group": "P-1", "property": "refractive index and optical absorption", "method": {"name": "r²SCAN by independent particles, moved to HSE06's gap, without excitons, local fields, phonons or spin–orbit coupling", "program": "dft", "known_error": "In our tests on 54 crystals with direct gaps over 1.2 eV, it missed the refractive index measured below the gap by 3% on average, while Abbe numbers were about a quarter too high, and absorption near the edge was often only half the measured."}, "notes": ["Local fields, which are strong in a molecule or a molecular ion, would lower the index most along its bonds, and can halve the birefringence.", "The onsets share the error of HSE06's gap. In our tests on 150 semiconductors to which it gave 1 to 4 eV, HSE06 missed the measured gap by 0.3 eV on average, and was up to about 1 eV too narrow in ionic ones.", "Coordinates of k are in the reciprocal axes of the conventional cell.", "The remaining notes are on the crystal's structure and ground state.", "The gap in r²SCAN is typically 20 to 30% too narrow, by our tests."], "structure": {"cell": {"a": 6.989, "b": 7.197, "c": 9.535, "alpha": 86.08, "beta": 86.54, "gamma": 89.1}, "sites": [["K", "2i", 0.0141, 0.0963, 0.248], ["Lu", "2i", 0.4499, 0.6128, 0.2267], ["P", "2i", 0.158, 0.5211, 0.5166], ["P", "2i", 0.4446, 0.8904, 0.9367], ["S", "2i", 0.1778, 0.4882, 0.7287], ["S", "2i", 0.2047, 0.7897, 0.0447], ["S", "2i", 0.2267, 0.7765, 0.43], ["S", "2i", 0.3143, 0.332, 0.4103], ["S", "2i", 0.352, 0.3169, 0.0456], ["S", "2i", 0.4189, 0.0181, 0.7456]], "relaxed_in": "r²SCAN", "starting_structure": "a guess, made by putting other elements into another crystal's structure, and relaxing or resizing it with learned potentials"}, "values": {"refractive_index_at_long_wavelengths": 2.24, "electronic_permittivity": 5.02, "refractive_index_at_589_nm": 2.33, "refractive_index_at_589_nm_by_polarisation": {"at 49° from a": 2.22, "at 43° from a": 2.31, "at 39° from c": 2.46}, "birefringence_at_long_wavelengths": 0.213, "birefringence_at_589_nm": 0.239, "abbe_number": 18, "onset_of_direct_absorption_at_1_per_μm_eV": 3.77, "onset_above_band_gap_eV": 0.14, "onset_of_direct_absorption_at_10_per_μm_eV": 4.19, "direct_absorption_at_589_nm_per_μm": 0, "efficiency_of_an_ideal_solar_cell_0.5_μm_thick_by_direct_absorption_percent": 0.4}, "ground_state": {"method": "r²SCAN", "program": "dft", "energy_above_hull_meV_per_atom": 0, "magnetic_order": "none"}, "notes_on_the_results": {"notes": ["Every transition is moved up by 0.65 eV, which makes the least direct gap 3.68 eV, as in HSE06. The band gap in HSE06 is 3.63 eV, and without phonons nothing is absorbed between the two.", "The transition across r²SCAN's least direct gap, at the zone-boundary point k = (0.5, 0.5, 0), is weak: its Kane energy 2|p|²/m is 0.30 eV, as a mean over polarisations. The first transition at that point whose mean Kane energy is 1 eV or more lies 0.88 eV higher.", "Some polarisation reaches 1 per μm at 3.73 eV, and at 3.94 eV all of them do, a spread of 0.21 eV. The first polarisation lies at 39° from c and the last at 17° from b, 72° apart.", "Up to 11 eV, the mean ε₂, smoothed by 0.1 eV, has peaks of 7.1 at 5.8 eV and 6.5 at 9.3 eV."]}, "run_times": {"this_property": ["HSE06 single point with band energies (20 atoms, 24 k-points, bands at 5 k-points): 41 s on 32 vCPUs (Intel Xeon).", "r²SCAN single point with independent-particle optics (20 atoms, 36 k-points, 18-point k-mesh for the optics, 178 bands, k·p interpolation between the k-points): 18 s on 16 vCPUs (AMD EPYC).", "r²SCAN single point with independent-particle optics (20 atoms, 36 k-points, 1 k-point for the optics, 50 empty bands): 27 s on 16 vCPUs (Intel Xeon).", "Together these used 34 vCPU-minutes."]}}